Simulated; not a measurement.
{"material": "amorphous Ta₀.₇Y₀.₃O₂.₂ on Ge", "family": "amorphous insulators on silicon, germanium and other cubic channels", "design": {"channel": "Ge", "host": "Ta", "guest": "Y", "share": 0.3, "nitrogen": 0}, "what": "one cell of amorphous Ta₀.₇Y₀.₃O₂.₂", "formula": "Ta21Y9O66", "method": "Quenched from the melt with the learned potential PET-MAD, which also gave the vibrations, and relaxed with its cell in r²SCAN (our DFT code). The gap with vibrations is from one snapshot, so its difference from the gap at rest is noisy. A gap is at Γ. It passes over one filled level for every 20 anions, and up to as many empty ones that are spread over fewer than ten atoms. The optical permittivity is from r²SCAN in VASP.", "check_against_measurements": {"summary": "This method failed its check, against internal photoemission from one group on 12 channels and photoemission from seven groups on silicon. Between channels, a change in the insulator's conduction edge over the channel's valence edge was 0.68 eV off (root mean square), where 0.5 was allowed and predicting no change gives 0.70. A change of insulator was 0.69 eV off for electrons, against 0.64, and 0.87 for holes, against 0.92. Without silica, both were about twice as far off as predicting no change. Against internal photoemission, the conduction edges of insulators other than silica lay 0.5 eV too low on silicon, on average, and 0.5 eV too high on germanium. Barriers for holes were 0.7 eV too high on average, and Al₂O₃'s and HfO₂'s on silicon 0.9 to 2.3 eV too high. Nine of the alloy channels weren't compared, SiGe among them. The channel's gap, which the barrier for electrons subtracts, is unchecked, as are the density, the permittivity and the bonds.", "properties": {}}, "caveats": ["By our own rule, a cell is partly crystallised if its cations' strongest Bragg peak is over half a perfect crystal's. Glassy ones have 0.15 to 0.4 of it, and some lie between.", "The hybrid's gaps of these glasses can miss those of real films by about 2 eV either way. Silica's is 9.9 eV against a measured 8.9 (Afanas'ev and Stesmans, 2000)."], "quench_ps": 14.4, "partly_crystallised": false, "density_g_cm3": 6.774, "optical_permittivity_zz": 3.863, "gap_ev": {"r2scan": 4.003, "hse06": 5.071, "dielectric_dependent_pbe0": 5.923, "dielectric_dependent_pbe0_with_vibrations": 5.665}, "cations": {"Ta": {"anions_around": 5.524, "median_bond_angstrom": 1.96}, "Y": {"anions_around": 6.667, "median_bond_angstrom": 2.306}}, "largest_force_left_ev_angstrom": 0.022, "structure_from_learned_potential": {"lattice_angstrom": [[11.203, 0.0, 0.0], [0.0, 11.203, 0.0], [0.0, 0.0, 11.203]], "sites_fractional": [["O", 0.3032, 0.8298, 0.6662], ["Y", 0.0832, 0.8133, 0.7982], ["O", 0.8058, 0.1314, 0.7916], ["O", 0.97, 0.1816, 0.2573], ["Ta", 0.0651, 0.5377, 0.3802], ["Ta", 0.2833, 0.7878, 0.0268], ["O", 0.9885, 0.8785, 0.6086], ["O", 0.303, 0.5258, 0.6215], ["O", 0.7821, 0.4136, 0.4367], ["O", 0.3706, 0.2153, 0.3606], ["Ta", 0.9224, 0.0156, 0.2734], ["O", 0.3188, 0.6101, 0.076], ["Y", 0.4438, 0.5489, 0.9115], ["O", 0.021, 0.5056, 0.5411], ["O", 0.5222, 0.4489, 0.4671], ["Ta", 0.6505, 0.4458, 0.345], ["Ta", 0.5368, 0.7176, 0.211], ["O", 0.9611, 0.6698, 0.3533], ["Ta", 0.7375, 0.5269, 0.0375], ["O", 0.0464, 0.3743, 0.3364], ["O", 0.5301, 0.1828, 0.8637], ["Ta", 0.1257, 0.2554, 0.2215], ["O", 0.6889, 0.2024, 0.0201], ["O", 0.4281, 0.8151, 0.1195], ["O", 0.7505, 0.6209, 0.8773], ["O", 0.1251, 0.7321, 0.9857], ["O", 0.604, 0.3283, 0.6652], ["O", 0.9331, 0.1225, 0.9981], ["O", 0.3899, 0.0519, 0.7117], ["O", 0.375, 0.2678, 0.6173], ["Ta", 0.2226, 0.9418, 0.3259], ["O", 0.2424, 0.9041, 0.8967], ["O", 0.9401, 0.9125, 0.1508], ["O", 0.0781, 0.3582, 0.7242], ["O", 0.9587, 0.1517, 0.5265], ["O", 0.4578, 0.4597, 0.2211], ["O", 0.0754, 0.289, 0.072], ["O", 0.7684, 0.1009, 0.2358], ["O", 0.835, 0.3985, 0.9707], ["Ta", 0.3013, 0.546, 0.2319], ["Ta", 0.8424, 0.5697, 0.7563], ["Ta", 0.1532, 0.5131, 0.7185], ["O", 0.5454, 0.0515, 0.1877], ["O", 0.2628, 0.3669, 0.2205], ["O", 0.6881, 0.9757, 0.9853], ["Y", 0.6939, 0.3022, 0.8417], ["O", 0.23, 0.5634, 0.4086], ["Ta", 0.5935, 0.7237, 0.6243], ["Y", 0.9192, 0.3382, 0.5557], ["O", 0.1431, 0.6796, 0.6474], ["O", 0.2017, 0.8483, 0.1806], ["O", 0.2142, 0.798, 0.4309], ["O", 0.2317, 0.5258, 0.8551], ["O", 0.7388, 0.4338, 0.1857], ["O", 0.4124, 0.3875, 0.801], ["Y", 0.8374, 0.2651, 0.1242], ["Ta", 0.385, 0.2186, 0.7866], ["O", 0.0855, 0.0694, 0.735], ["O", 0.0011, 0.6053, 0.7897], ["O", 0.6364, 0.6111, 0.3191], ["Ta", 0.0585, 0.0307, 0.5768], ["O", 0.4358, 0.2142, 0.0818], ["O", 0.5921, 0.6338, 0.0765], ["O", 0.3786, 0.9608, 0.355], ["O", 0.6281, 0.8432, 0.267], ["O", 0.6725, 0.8136, 0.5138], ["Ta", 0.832, 0.0215, 0.911], ["O", 0.189, 0.1001, 0.2384], ["O", 0.5966, 0.2871, 0.2902], ["O", 0.4577, 0.9812, 0.9358], ["O", 0.9186, 0.8901, 0.861], ["O", 0.8535, 0.6351, 0.0889], ["O", 0.5428, 0.5685, 0.7053], ["Y", 0.0082, 0.7251, 0.1433], ["O", 0.4542, 0.7075, 0.5326], ["Ta", 0.395, 0.9005, 0.801], ["O", 0.0406, 0.9561, 0.3801], ["Y", 0.4019, 0.0957, 0.5074], ["O", 0.209, 0.0404, 0.4984], ["O", 0.8094, 0.9402, 0.3782], ["O", 0.2532, 0.2029, 0.8793], ["O", 0.8267, 0.4091, 0.7173], ["Ta", 0.4778, 0.4217, 0.6271], ["Ta", 0.6479, 0.005, 0.3149], ["Y", 0.8639, 0.7853, 0.4868], ["Ta", 0.558, 0.092, 0.0223], ["O", 0.3906, 0.7404, 0.8914], ["Ta", 0.4387, 0.2866, 0.2317], ["O", 0.5873, 0.0647, 0.4518], ["O", 0.396, 0.6691, 0.2974], ["O", 0.5467, 0.8371, 0.7349], ["O", 0.1264, 0.5724, 0.2108], ["Ta", 0.283, 0.7028, 0.5489], ["O", 0.6049, 0.4466, 0.9461], ["Y", 0.0657, 0.2218, 0.8713], ["O", 0.7774, 0.659, 0.6296]]}, "structure_after_r2scan": {"lattice_angstrom": [[11.273, 0.387, 0.394], [0.387, 11.085, -0.208], [0.394, -0.208, 11.126]], "sites_fractional": [["O", 0.2935, 0.8303, 0.6798], ["Y", 0.0909, 0.8255, 0.8051], ["O", 0.8089, 0.0992, 0.7839], ["O", 0.954, 0.1997, 0.2816], ["Ta", 0.0629, 0.5541, 0.3941], ["Ta", 0.2753, 0.7892, 0.0331], ["O", 0.9828, 0.8838, 0.6258], ["O", 0.3174, 0.5264, 0.6258], ["O", 0.7659, 0.4236, 0.4103], ["O", 0.3618, 0.2105, 0.3607], ["Ta", 0.9242, 0.0255, 0.2832], ["O", 0.3233, 0.6083, 0.0788], ["Y", 0.4583, 0.5494, 0.9106], ["O", 0.9823, 0.5274, 0.5485], ["O", 0.5142, 0.4464, 0.4622], ["Ta", 0.6331, 0.449, 0.3258], ["Ta", 0.5288, 0.7279, 0.2024], ["O", 0.9592, 0.6883, 0.3593], ["Ta", 0.7505, 0.5206, 0.0148], ["O", 0.0465, 0.384, 0.3582], ["O", 0.5479, 0.1723, 0.8464], ["Ta", 0.1214, 0.2589, 0.2321], ["O", 0.7021, 0.1871, 0.0018], ["O", 0.4175, 0.8234, 0.1184], ["O", 0.7674, 0.6049, 0.8589], ["O", 0.1265, 0.7339, 0.9886], ["O", 0.629, 0.321, 0.6436], ["O", 0.9385, 0.1215, 0.9935], ["O", 0.3878, 0.049, 0.7113], ["O", 0.3927, 0.2641, 0.6212], ["Ta", 0.2136, 0.9359, 0.3393], ["O", 0.2396, 0.9143, 0.9166], ["O", 0.9556, 0.9157, 0.16], ["O", 0.1143, 0.3608, 0.7387], ["O", 0.9418, 0.1587, 0.5544], ["O", 0.4538, 0.4453, 0.2255], ["O", 0.0653, 0.288, 0.087], ["O", 0.7723, 0.0963, 0.2191], ["O", 0.8531, 0.3794, 0.9564], ["Ta", 0.3028, 0.5435, 0.2326], ["Ta", 0.8687, 0.5633, 0.7268], ["Ta", 0.1727, 0.5141, 0.7397], ["O", 0.5361, 0.0827, 0.1876], ["O", 0.2593, 0.3574, 0.219], ["O", 0.683, 0.9621, 0.9912], ["Y", 0.7124, 0.2884, 0.8195], ["O", 0.2258, 0.5647, 0.4191], ["Ta", 0.5974, 0.7184, 0.6158], ["Y", 0.9009, 0.3413, 0.5092], ["O", 0.1467, 0.6772, 0.6576], ["O", 0.1928, 0.8393, 0.1941], ["O", 0.2099, 0.7997, 0.4457], ["O", 0.2494, 0.5334, 0.8711], ["O", 0.7261, 0.4336, 0.165], ["O", 0.43, 0.3844, 0.8024], ["Y", 0.8358, 0.2601, 0.1207], ["Ta", 0.3958, 0.2161, 0.7902], ["O", 0.0855, 0.0635, 0.7508], ["O", 0.0097, 0.5949, 0.7982], ["O", 0.6123, 0.6168, 0.3097], ["Ta", 0.0457, 0.0343, 0.5936], ["O", 0.4362, 0.2276, 0.0619], ["O", 0.5928, 0.6354, 0.067], ["O", 0.3693, 0.9528, 0.3515], ["O", 0.6238, 0.8534, 0.2476], ["O", 0.6661, 0.8081, 0.4995], ["Ta", 0.8295, 0.0216, 0.9229], ["O", 0.1716, 0.0951, 0.2494], ["O", 0.5988, 0.2809, 0.2815], ["O", 0.4541, 0.9893, 0.933], ["O", 0.9196, 0.8792, 0.884], ["O", 0.8561, 0.6238, 0.0825], ["O", 0.55, 0.5644, 0.6976], ["Y", 0.999, 0.7168, 0.1431], ["O", 0.455, 0.7075, 0.5341], ["Ta", 0.3891, 0.9018, 0.8057], ["O", 0.0259, 0.9599, 0.4003], ["Y", 0.3877, 0.0912, 0.507], ["O", 0.1954, 0.0456, 0.5047], ["O", 0.7997, 0.9556, 0.3787], ["O", 0.2599, 0.2098, 0.8862], ["O", 0.8435, 0.4005, 0.6994], ["Ta", 0.4929, 0.4139, 0.6258], ["Ta", 0.6456, 0.0126, 0.3012], ["Y", 0.8593, 0.8098, 0.4977], ["Ta", 0.5593, 0.0936, 0.0076], ["O", 0.3936, 0.7428, 0.8927], ["Ta", 0.4427, 0.2662, 0.2289], ["O", 0.575, 0.067, 0.4439], ["O", 0.386, 0.6713, 0.2921], ["O", 0.5443, 0.8353, 0.7318], ["O", 0.1249, 0.5687, 0.2215], ["Ta", 0.287, 0.6981, 0.5546], ["O", 0.6222, 0.4397, 0.9317], ["Y", 0.0708, 0.23, 0.8809], ["O", 0.7804, 0.6718, 0.6294]]}, "run_times": ["r²SCAN and HSE06 on the channel's crystal in our DFT code (8 atoms): 44 s on 16 vCPUs (Intel Xeon).", "melt, quench and vibrations of the glass with PET-MAD, 6 runs (96 atoms): 1,650 to 1,811 s each on 4 vCPUs (AMD EPYC).", "r²SCAN relaxation of the glass in our DFT code, 6 runs (96 atoms): 253 to 549 s each on 16 vCPUs (AMD EPYC, Intel Xeon).", "levels of the glass in our DFT code, once with HSE06 and twice with dielectric-dependent PBE0, 6 runs (96 atoms): 205 to 773 s each on 16 vCPUs (AMD EPYC, Intel Xeon).", "melt and quench of the insulator on the channel with PET-MAD, 10 runs (232 atoms): 1,030 to 1,178 s each on 16 vCPUs (AMD EPYC).", "r²SCAN relaxation of the stack in our DFT code, 10 runs (232 atoms): 278 to 1,105 s each on 16 vCPUs (AMD EPYC, Intel Xeon)."]}